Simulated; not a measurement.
{"formula": "Ba4Ce3O10", "space_group": "I4/mmm", "property": "electric field gradients and quadrupole couplings", "method": {"name": "r²SCAN", "program": "dft", "known_error": "In our tests on 74 crystals, 83 quadrupole couplings of various elements lay typically 10% from the measured ones, and within 25% four times in five, though small ones can be far off."}, "notes": ["The gradients are for atoms at rest. Vzz is the tensor's principal value of largest size. A coupling is the size of eQVzz/h, for the isotope's tabulated quadrupole moment Q (Stone, IAEA, INDC(NDS)-0833, 2021). A site's number counts its element's sites in the structure's order.", "Spin–orbit coupling is left out, which can move the gradients at and beside Ce. In our tests it moved some heavy elements' by next to nothing, and Bi's in Bi₂Se₃ by over half.", "The remaining notes are on the crystal's structure and ground state.", "The gap in r²SCAN is typically 20 to 30% too narrow, by our tests."], "structure": {"cell": {"a": 4.45, "c": 31.136}, "sites": [["Ba", "4e", 0, 0, 0.2954], ["Ba", "4e", 0, 0, 0.4297], ["Ce", "2a", 0, 0, 0], ["Ce", "4e", 0, 0, 0.143], ["O", "4c", 0, 0.5, 0], ["O", "4e", 0, 0, 0.0713], ["O", "4e", 0, 0, 0.2145], ["O", "8g", 0, 0.5, 0.1413]], "relaxed_in": "r²SCAN", "starting_structure": "a calculated one from the Alexandria database"}, "values": {"sites": {"Ba1": {"Vzz_1e21_V_per_m2": -13.3, "asymmetry": 0.0, "isotope": "137Ba", "quadrupole_coupling_size_MHz": 75.8, "highest_NQR_line_MHz": 37.9}, "Ba2": {"Vzz_1e21_V_per_m2": 0.81, "asymmetry": 0.0, "isotope": "137Ba", "quadrupole_coupling_size_MHz": 4.64, "highest_NQR_line_MHz": 2.32}, "Ce1": {"Vzz_1e21_V_per_m2": -0.34, "asymmetry": 0.0}, "Ce2": {"Vzz_1e21_V_per_m2": -0.62, "asymmetry": 0.0}, "O1": {"Vzz_1e21_V_per_m2": -2.2, "asymmetry": 0.14, "Vzz_axis": "at right angles to c (towards a neighbouring Ce)", "isotope": "17O", "quadrupole_coupling_size_MHz": 1.36, "highest_NQR_line_MHz": 0.406}, "O2": {"Vzz_1e21_V_per_m2": -1.93, "asymmetry": 0.0, "Vzz_axis": "along c (towards a neighbouring Ce)", "isotope": "17O", "quadrupole_coupling_size_MHz": 1.2, "highest_NQR_line_MHz": 0.359}, "O3": {"Vzz_1e21_V_per_m2": -3.35, "asymmetry": 0.0, "Vzz_axis": "along c (towards a neighbouring Ce)", "isotope": "17O", "quadrupole_coupling_size_MHz": 2.07, "highest_NQR_line_MHz": 0.621}, "O4": {"Vzz_1e21_V_per_m2": -2.11, "asymmetry": 0.29, "Vzz_axis": "at right angles to c (towards a neighbouring Ce)", "isotope": "17O", "quadrupole_coupling_size_MHz": 1.3, "highest_NQR_line_MHz": 0.385}}}, "ground_state": {"method": "r²SCAN", "program": "dft", "energy_above_hull_meV_per_atom": 36, "magnetic_order": "none"}, "notes_on_the_results": {"notes": ["By Löwdin's projections, O1's p orbital along the axis of Vzz holds 1.58 electrons, and the two across it 1.64 each on average; O3's p orbital along the axis of Vzz holds 1.63 electrons, and the two across it 1.64 each on average; O4's p orbital along the axis of Vzz holds 1.59 electrons, and the two across it 1.64 each on average. These counts move charge from anions to cations, so they compare only between sites with like neighbours, and to about 0.03 electron. In our tests an imbalance of under 0.2 electron followed the gradient poorly."]}, "run_times": {"this_property": ["r²SCAN single point with electric field gradients (17 atoms, 144 k-points): 59 s on 4 vCPUs (Intel Xeon).", "r²SCAN single point (17 atoms, 144 k-points): 68 s on 4 vCPUs (Intel Xeon).", "Together these used 8.5 vCPU-minutes."]}}